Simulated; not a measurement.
{"formula": "La3IrIn", "space_group": "Cmmm", "property": "relaxed structure and formation energy", "method": {"name": "r²SCAN", "program": "our DFT code", "known_error": "On alloys and other crystals with few anions or none in our tests, it missed measured formation enthalpies by 0.05 eV per atom and volumes by 1.5% on average. Its competing phases and elements may have used any of our builds. Put on one zero, their energies agreed within 0.13 meV per atom in nine of ten, but about one magnetic run in fifty ended in another state."}, "notes": ["A learned potential took the relaxation's first steps, and DFT finished it. No distortion of lower symmetry was looked for, except any that an order of spins or orbitals brings, so the crystal may be unstable against one.", "The values with spin–orbit coupling rest on a further run, with no atom moved. All the others leave it out. In our tests on six compounds, our DFT code and VASP differed by 0.01 eV per atom on average in the coupling's effect on the formation energy.", "The hull is built from a list of measured and predicted phases of these elements, in the same method. Most of those were relaxed by a learned potential and then loosely by DFT, which in a few left the potential's cell as it was.", "In our tests the cohesive energies of 22 transition metals missed by 0.4 eV per atom on average, and a compound carries its elements' errors in proportion.", "The states at the Fermi level are averaged over about 0.1 eV.", "A label such as La1 counts that element's sites, in the structure's order.", "The formation energy is relative to double hcp La, fcc Ir and tetragonal In.", "Our list of phases has no other structure of this formula, so none was compared."], "structure": {"cell": {"a": 7.696, "b": 9.127, "c": 8.749}, "sites": [["La", "4i", 0, 0.2147, 0], ["La", "8o", 0.2654, 0, 0.3123], ["Ir", "4g", 0.3075, 0, 0], ["In", "4j", 0, 0.2391, 0.5]], "relaxed_in": "r²SCAN", "before_relaxation": {"source": "a calculated one from the Open Quantum Materials Database", "space_group": "Cmmm", "cell": {"a": 7.681, "b": 9.086, "c": 8.833}, "sites": [["La", "4i", 0, 0.2147, 0], ["La", "8o", 0.264, 0, 0.3121], ["Ir", "4g", 0.3063, 0, 0], ["In", "4j", 0, 0.2397, 0.5]]}}, "values": {"formation_energy_eV_per_atom": -0.671, "energy_above_hull_meV_per_atom": 10, "cohesive_energy_eV_per_atom": 4.93, "band_gap_eV": 0.0, "states_at_fermi_level_per_eV_per_atom": 0.61, "unenhanced_sommerfeld_coefficient_mJ_per_K2_per_mol_of_atoms": 1.43, "density_g_per_cm3": 7.82, "volume_Å3_per_atom": 30.73, "magnetic_order": "none", "formation_energy_with_spin_orbit_eV_per_atom": -0.66, "band_gap_with_spin_orbit_eV": 0.0, "states_at_fermi_level_with_spin_orbit_per_eV_per_atom": 0.6, "dimensions_of_bonding": 3, "is_polar": false, "nearest_neighbours_Å": {"La–Ir": 2.75, "La–In": 3.41}, "neighbours": {"La1": "4 Ir (2 at 3.00 and 2 at 3.07 Å), 11 La at 3.90 to 4.18 Å and 2 In at 4.38 Å", "La2": "1 Ir at 2.75 Å, 4 La (1 at 3.28, 1 at 3.61 and 2 at 3.93 Å) and 4 In at 3.41 Å", "Ir": "6 La (2 at 2.75, 2 at 3.00 and 2 at 3.07 Å) and 1 Ir at 2.96 Å", "In": "10 La (8 at 3.41 and 2 at 4.38 Å) and 3 In (2 at 3.85 and 1 at 4.36 Å)"}, "lowest_mixture_of_other_formulas": [{"formula": "La5Ir2In", "space_group": "I4/mcm", "share_of_atoms": 0.8, "formation_energy_eV_per_atom": -0.686, "structure_is_by_analogy": true}, {"formula": "LaIn", "space_group": "I4/mmm", "share_of_atoms": 0.2, "formation_energy_eV_per_atom": -0.66, "structure_is_from": "our own calculations"}], "energy_above_that_mixture_meV_per_atom": 10}, "notes_on_the_results": {"notes": ["The relaxed crystal is itself among the listed phases, one from OQMD.", "No lower state came from starting with parallel spins."]}, "run_times": {"relaxation_and_ground_state": ["The learned potential PET-MAD, first guess at the structure, which DFT may not use (10 atoms): 18 s on 4 vCPUs (AMD EPYC).", "Our DFT code, r²SCAN single point, 5 runs (10 atoms): from 16 s (108 k-points, light settings) to 37 s (294 k-points) on 4 vCPUs (AMD EPYC), summing to 2.5 min.", "Our DFT code, r²SCAN relaxation, 2 runs (10 atoms): 16 s (144 k-points, 6 steps) and 24 s (294 k-points, 5 steps) on 16 vCPUs (AMD EPYC).", "Our DFT code, r²SCAN single point with band energies (10 atoms, 150 k-points, bands at 147 k-points): 20 s on 16 vCPUs (AMD EPYC).", "Our DFT code, r²SCAN single point with density of states (10 atoms, 64 k-points, 512-point k-mesh for the density of states): 14 s on 16 vCPUs (AMD EPYC).", "Our DFT code, r²SCAN+SOC single point with density of states (10 atoms, 64 k-points, 512-point k-mesh for the density of states): 54 s on 16 vCPUs (AMD EPYC).", "Together these used 45 vCPU-minutes."]}}